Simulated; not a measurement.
{"formula": "Cu2InGaS4", "space_group": "I-4", "property": "lattice thermal conductivity", "of": {"temperature_K": 600}, "method": {"name": "the phonons' Boltzmann equation with three-phonon, four-phonon and isotope scattering, and wave-like tunnelling between branches, on forces from r²SCAN", "program": "The DFT code, phono3py 4.13 and FourPhonon 1.3, with our own scripts for the force constants", "known_error": "In our test of r²SCAN near 300 K on 7 crystals with such strongly damped phonons, it was typically a factor of 1.4 from the measured value, and mostly too low."}, "notes": ["In and Ga are ordered here on sites with like surroundings, over which a real sample may mix them at random. The conductivity is the ordered model's. Scattering by disorder is left out, so the disordered alloy's may be several times lower, above all where it mixes unlike masses.", "The conductivity is a mean over directions, for the perfect lattice as it is at 0 K, whether or not that survives to this temperature.", "The force constants were fitted to the forces in 178 randomly displaced supercells, with Born charges found by perturbation theory with r²SCAN.", "The strongest bonds set the cubic forces' share, which says little of a loosely held atom.", "The carriers' medians are weighted by the heat that each mode carries, and that of the free path needn't be the product of the other two. These medians follow whichever modes still carry the heat, so more scattering can raise them.", "Branches are counted from the lowest at each wavevector.", "The phonons' mesh has 1,210 wavevectors, and a listed mode's share of the heat is that of all its equivalent wavevectors together. The modes nearest Γ also stand for the longer waves that the mesh misses, so their shares, and those of the lowest frequencies, depend on the mesh. The four-phonon rates are sampled at random, so the lifetime and share of a mode that is scattered mostly that way can be far off.", "Tunnelling between branches is in the conductivity, and is left out of the shares of the heat and of the medians.", "The grains' walls are taken to scatter every phonon. The values by axis within one grain have the bulk crystal's tunnelling.", "An element's sites are numbered in the order in which the structure lists them.", "Wavevectors q are in the reciprocal axes of the conventional cell.", "The remaining notes are on the crystal's structure and ground state.", "r²SCAN puts Cu's and Ag's filled d levels too high, so such a compound's gap is typically 0.6 to 1.1 eV too narrow, and can close."], "caution": "Some of these results are doubtful; see the notes after them.", "values": {"conductivity_W_per_m_K": 3.4, "conductivity_by_axis_W_per_m_K": {"a": 3.5, "b": 3.5, "c": 3.3}, "isotopically_pure_conductivity_W_per_m_K": 3.4, "conductivity_in_100_nm_grains_W_per_m_K": 2.0, "conductivity_by_axis_within_one_100_nm_grain_W_per_m_K": {"a": 2.0, "b": 2.0, "c": 1.9}, "frequency_below_which_heat_is_carried_in_100_nm_grains_cm-1": {"50%": 44, "90%": 74}, "percent_of_heat_by_the_lowest_three_branches_in_100_nm_grains": 89, "lattice_thermal_diffusivity_mm2_per_s": 1.7, "isochoric_heat_capacity_MJ_per_m3_K": 2.03, "heat_carriers": {"median_free_path_nm": 70, "median_speed_km_per_s": 2.5, "median_lifetime_ps": 26, "percent_of_heat_capacity_that_carries_half_the_heat": 0.4}, "frequency_below_which_heat_is_carried_cm-1": {"50%": 38, "90%": 62}, "percent_of_heat_by_frequency_cm-1": {"0 to 20": 16, "20 to 30": 21, "30 to 40": 15, "40 to 50": 24, "50 to 60": 11, "60 to 70": 6, "70 to 80": 2, "80 to 90": 1, "over 90": 4}, "percent_of_heat_by_branch": {"1": 38, "2": 34, "3": 22, "4": 0, "5": 1, "6": 1, "7 to 24": 4}, "modes_that_carry_the_most_heat": [{"branch": 3, "at": "q = (1/11, 0, 0)", "equivalent_wavevectors": 4, "frequency_cm-1": 27, "speed_km_per_s": 4.7, "lifetime_ps": 58, "percent_of_heat": 6.0}, {"branch": 3, "at": "q = (1/11, 0, 1/5)", "equivalent_wavevectors": 8, "frequency_cm-1": 43, "speed_km_per_s": 4.9, "lifetime_ps": 26, "percent_of_heat": 5.3}, {"branch": 2, "at": "q = (1/11, 0, 0)", "equivalent_wavevectors": 4, "frequency_cm-1": 17, "speed_km_per_s": 3.0, "lifetime_ps": 110, "percent_of_heat": 4.7}, {"branch": 1, "at": "q = (1/11, 0, 1/5)", "equivalent_wavevectors": 8, "frequency_cm-1": 17, "speed_km_per_s": 2.0, "lifetime_ps": 94, "percent_of_heat": 3.2}, {"branch": 1, "at": "q = (1/11, 0, 0)", "equivalent_wavevectors": 4, "frequency_cm-1": 16, "speed_km_per_s": 2.8, "lifetime_ps": 80, "percent_of_heat": 3.0}, {"branch": 3, "at": "q = (0, 0, 1/5)", "equivalent_wavevectors": 2, "frequency_cm-1": 30, "speed_km_per_s": 4.7, "lifetime_ps": 48, "percent_of_heat": 2.9}, {"branch": 3, "at": "q = (1/11, 1/11, 0)", "equivalent_wavevectors": 4, "frequency_cm-1": 40, "speed_km_per_s": 4.9, "lifetime_ps": 29, "percent_of_heat": 2.8}, {"branch": 2, "at": "q = (1/11, 0, 1/5)", "equivalent_wavevectors": 8, "frequency_cm-1": 26, "speed_km_per_s": 3.0, "lifetime_ps": 35, "percent_of_heat": 2.7}], "heat_capacity_weighted_anharmonic_linewidth_percent_of_frequency": 6.1, "cubic_forces_at_classical_thermal_displacements_percent_of_harmonic": 30, "four_phonon_percent_of_heat_carrying_phonons_scattering": 25, "tunnelling_percent_of_conductivity": 6}, "structure": {"cell": {"a": 5.416, "c": 10.839}, "sites": [["Cu", "2a", 0, 0, 0], ["Cu", "2c", 0, 0.5, 0.25], ["In", "2b", 0, 0, 0.5], ["Ga", "2d", 0, 0.5, 0.75], ["S", "8g", 0.2342, 0.2363, 0.8685]], "relaxed_in": "r²SCAN", "starting_structure": "a calculated one from the Open Quantum Materials Database"}, "ground_state": {"method": "r²SCAN", "program": "dft", "energy_above_hull_meV_per_atom": 4, "magnetic_order": "none"}, "notes_on_the_results": {"notes": ["The conductivity would be 34% higher without four-phonon scattering, and unchanged in the relaxation-time approximation.", "Our own correction for the longest sound waves, which phono3py's mesh samples poorly, gives 15% of the conductivity.", "Tunnelling isn't calculated again for the mean values without four-phonon scattering, with one isotope of each element and in grains, but is held at 0.20 W/(m K).", "By the fitted force constants, the lowest optical mode at Γ is 76 cm⁻¹, moving the atoms mostly perpendicular to c, with 66% of its kinetic energy on Cu (43% on Cu2 and 23% on Cu1), 17% on In and 14% on S; and the lowest mode of the waves that double the cell, at q = (1/2, 1/2, 0), is 60 cm⁻¹, with 41% of its kinetic energy on Cu (27% on Cu1 and 14% on Cu2), 35% on In and 19% on S.", "At 600 K its phonons are strongly damped. Heat then also shifts their frequencies, which is left out, and can change the value by a third or more.", "A separate calculation of its harmonic spectrum, by frozen waves, found no imaginary mode at its own wavevectors."]}, "run_times": {"this_property": ["Drawing of randomly displaced supercells: 2 s on 4 vCPUs (AMD EPYC).", "r²SCAN single point, 78 runs: from 7 s (40 atoms, 9 k-points) to 19 s (40 atoms, 24 k-points) on 16 vCPUs (AMD EPYC), summing to 14 min.", "r²SCAN single point, 104 runs: from 12 s (24 atoms, 9 k-points) to 35 s (32 atoms, 12 k-points) on 4 vCPUs (AMD EPYC), summing to 40 min.", "r²SCAN DFPT permittivity and Born charges with their ground state (8 atoms, 245 k-points, further k-points of its own for the field's response): 41 s on 16 vCPUs (AMD EPYC).", "phono3py and FourPhonon, phonon Boltzmann transport with three-phonon scattering and randomly sampled four-phonon processes, after a fit of force constants to given forces (8 atoms, 1,210 three-phonon q-points): 3.2 min on 16 vCPUs (AMD EPYC).", "Together these used 7.5 vCPU-hours."]}}